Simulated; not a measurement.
{"formula": "Cu6ScO8Cl", "space_group": "Fm-3m", "property": "electric field gradients and quadrupole couplings", "method": {"name": "r²SCAN", "program": "dft", "known_error": "In our tests on 74 crystals, none a known magnet or with a U, 83 quadrupole couplings lay typically 10% from the measured ones, but small ones can be far off, and in four salts with nearly degenerate d orbitals Fe's Mössbauer splittings were mostly 1.6 to 3 times too large."}, "notes": ["The gradients are for atoms at rest. Vzz is the tensor's principal value of largest size. A coupling is the size of eQVzz/h, for the isotope's tabulated quadrupole moment Q (Stone, IAEA, INDC(NDS)-0833, 2021).", "The remaining notes are on the crystal's structure and ground state.", "Without a U, r²SCAN can turn an insulating oxide or halide with moments into a metal.", "r²SCAN can give a metal moments that are too large, or that the real one lacks, and can choose the wrong order."], "caution": "Some of these results are doubtful; see the notes after them.", "values": {"sites": {"Cu": {"Vzz_1e21_V_per_m2": -6.21, "asymmetry": 0.05, "Vzz_axis": "along ⟨110⟩", "isotope": "63Cu", "quadrupole_coupling_size_MHz": 33.0, "highest_NQR_line_MHz": 16.5}, "Sc": {"Vzz_1e21_V_per_m2": 0.63, "asymmetry": 0.05, "isotope": "45Sc", "quadrupole_coupling_size_MHz": 3.33, "highest_NQR_line_MHz": 0.713}, "Cl": {"Vzz_1e21_V_per_m2": 0.42, "asymmetry": 0.97, "isotope": "35Cl", "quadrupole_coupling_size_MHz": 0.836, "highest_NQR_line_MHz": 0.479}, "O": {"Vzz_1e21_V_per_m2": -10.1, "asymmetry": 0.06, "isotope": "17O", "quadrupole_coupling_size_MHz": 6.22, "highest_NQR_line_MHz": 1.87}}}, "structure": {"cell": {"a": 9.05}, "sites": [["Cu", "24d", 0, 0.25, 0.25], ["Sc", "4a", 0, 0, 0], ["Cl", "4b", 0.5, 0.5, 0.5], ["O", "32f", 0.141, 0.141, 0.141]], "relaxed_in": "r²SCAN", "starting_structure": "a calculated one, made by putting other elements into a structure from the Materials Project or the Crystallography Open Database and relaxing it with the learned potential PET-OMat"}, "ground_state": {"method": "r²SCAN", "program": "dft", "energy_above_hull_meV_per_atom": 0, "magnetic_order": "ferrimagnetic"}, "notes_on_the_results": {"notes": ["Among the atoms of Cu, Vzz lies along 6 different directions.", "By Löwdin's projections, Cu's d orbitals hold 9.24 electrons, and dxy + dx²−y² − (dxz + dyz)/2 − dz² is −0.58, with z along the axis of Vzz. These counts move charge from anions to cations, so they compare only between sites with like neighbours, and to about 0.03 electron. A positive imbalance makes Vzz more positive, but uneven p orbitals, which aren't counted, often outweigh it.", "At Sc, Cl and O, a coarser mesh of k-points may change the gradient by up to a quarter, or by 0.04 × 10²¹ V/m² where it is small.", "The gradients are those of the magnetic state, whose order, uneven filling of the orbitals or slight distortion can give a site a gradient or an asymmetry that the structure's symmetry forbids. Where it makes a site's atoms differ, the largest is given. Vzz runs from −6.21 to −2.80 at Cu. An NQR line leaves out the hyperfine field of that order, which would split it.", "Where the asymmetry is near 1, Vzz's sign and axis say little.", "The remaining notes are on the crystal's structure and ground state.", "In its magnetic order, a distortion strains the crystal by up to 0.4% and shifts atoms by up to 0.03 Å, which is averaged out in the structure that is given."]}, "run_times": {"this_property": ["r²SCAN single point with electric field gradients, 2 runs (16 atoms, spin-polarised): 70 s (8×8×8 k-mesh) and 87 s (10×10×10 k-mesh) on 16 vCPUs (Intel Xeon).", "r²SCAN single point (16 atoms, 8×8×8 k-mesh, spin-polarised): 90 s on 16 vCPUs (Intel Xeon).", "Together these used 66 vCPU-minutes."]}}